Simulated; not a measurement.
{"formula": "Tl4Ta2S11", "space_group": "P-1", "property": "an insulator's quasiparticle gap, as photoemission measures it", "method": {"name": "G₀W₀, starting from the crystal as relaxed in r²SCAN+rVV10", "program": "dft", "settings": {"start": "PBE"}, "as_run": ["G₀W₀ from PBE, by the DFT code, on the structure that r²SCAN+rVV10 relaxed in the DFT code, with the screening's full dependence on frequency and without spin–orbit coupling or phonons."], "by_quantity": ["band gap, least direct gap: G₀W₀ from PBE"], "in_general": "One step of many-body perturbation theory corrects a starting functional's band edges for screened exchange and correlation. Excitons, phonons and spin–orbit coupling, which usually lower absorption edges, are left out. Started from r²SCAN it averaged 0.1 eV above 24 simple solids' measured gaps, and started from HSE06 0.3, scattering by 0.2. From r²SCAN, shallow filled d levels left gaps too narrow, by 1.4 eV in CuCl and 0.5 in ZnO, probably partly because our basis is incomplete. The DFT code calculates the quasiparticle levels. Our own scripts extrapolate them in plane waves and k-points, interpolate the corrections onto the crystal's denser bands, and for heavy atoms may estimate spin–orbit coupling from its effect in r²SCAN.", "caveats": ["One step of GW depends on its start. From PBE it usually leaves gaps too narrow, most with shallow filled d levels, or where it more than doubles PBE's gap."]}, "notes": ["G₀W₀ from PBE, by the DFT code, on the structure that r²SCAN+rVV10 relaxed in the DFT code, with the screening's full dependence on frequency and without spin–orbit coupling or phonons."], "caution": "Some of these results are doubtful; see the notes after them.", "structure": {"cell": {"a": 7.716, "b": 8.872, "c": 13.251, "alpha": 73.02, "beta": 88.76, "gamma": 85.9}, "sites": [["Tl", "2i", 0.0035, 0.278, 0.3834], ["Tl", "2i", 0.2494, 0.5902, 0.9169], ["Tl", "2i", 0.2819, 0.0278, 0.9316], ["Tl", "2i", 0.4347, 0.2391, 0.522], ["Ta", "2i", 0.1644, 0.8887, 0.3105], ["Ta", "2i", 0.3824, 0.631, 0.198], ["S", "2i", 0.0295, 0.3208, 0.616], ["S", "2i", 0.0966, 0.9337, 0.7484], ["S", "2i", 0.1028, 0.5589, 0.1532], ["S", "2i", 0.1081, 0.8003, 0.1318], ["S", "2i", 0.1322, 0.1381, 0.1693], ["S", "2i", 0.2296, 0.9593, 0.4571], ["S", "2i", 0.2307, 0.5989, 0.3903], ["S", "2i", 0.3826, 0.5156, 0.685], ["S", "2i", 0.4583, 0.3467, 0.257], ["S", "2i", 0.4666, 0.8675, 0.2465], ["S", "2i", 0.4813, 0.2994, 0.9636]], "relaxed_in": "r²SCAN+rVV10", "starting_structure": "a measured one from the Crystallography Open Database"}, "values": {"band_gap_by_G₀W₀_from_PBE_in_eV": 2.28, "least_direct_gap_by_G₀W₀_from_PBE_in_eV": 2.33, "excess_of_the_least_direct_gap_over_the_band_gap_by_G₀W₀_from_PBE_in_eV": 0.05}, "notes_on_the_results": {"notes": ["Band gap by G₀W₀: 2.28 eV, indirect, from a point near k = (−0.16, 0.21, 0.04) to the zone-boundary point k = (0, 0, 0.5). The least direct gap is 2.33 eV, at a point near k = (−0.2, 0.38, 0.38). Other k-points, in another valley or along a flat band, lie so near an edge in energy that whether the gap is direct is too close to tell. Taken at face value, the conduction band is about as high at a point near k = (−0.22, 0.44, 0.49) as at the zone-boundary point k = (0, 0, 0.5). Here k is in the reciprocal axes of the conventional cell.", "In PBE, G₀W₀'s two edge states lie 1.39 eV apart. With bare exact exchange in place of PBE's exchange and correlation they would lie 7.9 eV apart, so screening takes back 5.6 eV. The quasiparticles' weights Z are 0.74 at the top and 0.75 at the bottom.", "Convergence: 8 k-points, with the screening and the empty bands cut off at 100 eV, give an unconverged 2.25 eV. Extrapolating the mesh, from 4 and 8 points, changes that by −0.01 eV. Extrapolating the basis, by runs with harder PAW files and cutoffs of up to 260 eV on a coarser mesh, and by a remainder that is fitted to higher cutoffs in small cells, changes it by +0.04 eV. An edge lies between the mesh's points, where the correction is interpolated. The numerical error is about ±0.06 eV, mostly from the basis.", "Spin–orbit coupling narrows r²SCAN's gap by 0.05 eV."], "on_the_method": {"caveats": ["An edge lies between the mesh's points, where the correction is interpolated. The numerical error is about ±0.06 eV, mostly from the basis."], "uncertainty_of_the_calculation": {"band gap": "0.06 eV"}}}, "run_times": {"this_calculation": ["G₀W₀@PBE quasiparticle energies with their ground state, 3 runs (34 atoms): from 5.0 min (1 k-point, 2,318 bands, 105 eV screening cutoff) to 26 min (1 k-point, 4,369 bands, 165 eV screening cutoff) on 16 vCPUs (Intel Xeon), summing to 46 min.", "G₀W₀@PBE quasiparticle energies with their ground state, 2 runs (34 atoms): 16 min (8 k-points, 2,109 bands, 100 eV screening cutoff) and 28 min (1 k-point, 8,442 bands, 260 eV screening cutoff) on 60 vCPUs (AMD EPYC).", "G₀W₀@PBE quasiparticle energies with their ground state (34 atoms, 1 k-point, 2,109 bands, 100 eV screening cutoff): 6.3 min on 4 vCPUs (AMD EPYC).", "r²SCAN+rVV10 single point with band energies (34 atoms, 18 k-points, bands at 3 k-points): 14 s on 16 vCPUs (Intel Xeon).", "r²SCAN single point, 2 runs (34 atoms): 11 s (18 k-points) and 39 s (60 k-points) on 16 vCPUs (Intel Xeon).", "r²SCAN single point with band energies, 5 runs (34 atoms, 18 k-points): from 13 s (bands at 4 k-points) to 44 s (bands at 83 k-points) on 16 vCPUs, summing to 2.6 min.", "r²SCAN+SOC single point with band energies (34 atoms, 18 k-points, with a search for the band edges over many further k-points): 71 s on 16 vCPUs (Intel Xeon).", "Together these used 59 vCPU-hours."]}}